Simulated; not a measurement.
{"subject": "Diffusion of one Ru adatom on one layer of pseudomorphic Nb on W(110)", "series": ["Adatoms on one layer of pseudomorphic Nb on W(110), in which the adatom changes", "Ru adatoms on W(110), with a pseudomorphic cap beneath them, in which the cap changes"], "substrate": "The cell has Nb₁₆W₄₈ and one adatom, in 10.95 × 10.95 Å at 109°, and is 22.2 Å high. It was cut from the bcc crystal (a = 3.162 Å in r²SCAN+rVV10), with close-packed rows along x, and its lowest 32 atoms are held. The added element's arrangement is a chosen model, begun on the sites that continue the metal's own stacking, and wasn't compared with others, such as mixed, clustered or misfitted ones. The clean slab was relaxed in each semilocal method, also from one random shake, which found nothing lower by over 0.02 eV. No other reconstruction was tried, whatever the real face does.", "method": {"r²SCAN+rVV10": "Plane-wave PAW in the DFT code, with a cutoff of 450 eV (the middle of a smooth one), 3 × 3 k-points centred on Γ, Gaussian smearing of 0.15 eV extrapolated to zero, and a dipole correction. Sites and saddles were run without spin, unless a test of each found a lower magnetic state. Each site and saddle is converged to 0.03 eV/Å on DFT's own forces, and each saddle's DFT curvature along its path is negative or nearly zero, unless a doubt says otherwise. Forces had an SCF tolerance of 1e-6 eV an atom, which is looser than the default. Each energy had the default, and the program's search for lower electronic states.", "PBEsol": "Converged in the same way at its own lattice constant (-0.2%), with a cutoff of 420 eV. Its points began at r²SCAN+rVV10's, and it had no search of its own for other sites or paths.", "RPBE": "Converged in the same way at its own lattice constant (+1.1%), with a cutoff of 420 eV. Its points began at r²SCAN+rVV10's, and it had no search of its own for other sites or paths.", "search": "The learned potential PET-MAD-S v1.6.0 and then PET-OMAD-S v1.0.0, corrected to this case's 12 r²SCAN+rVV10 points, proposed the structures. From 6 unlike places it found 1 site and traced 2 paths between sites, and 2 exchanges with one surface atom, of which DFT followed the lowest if it came within about 0.6 eV of the hops. Every energy here is DFT's, but which sites a saddle joins, and the stability of each point in other directions, rest on that corrected potential. An exchange that DFT didn't follow can still end far below the adatom's lowest site.", "left_out": "The energies have no zero-point or thermal part, and no spin–orbit coupling. The cell is neutral, and the surface has no defects but those named."}, "known_errors": ["No measurement on a strained, capped, alloyed or partly covered metal was compared. Against 87 measured barriers on flat faces, mostly of metals, r²SCAN+rVV10's median error is 26% (0.08 eV), more often too high than too low, which misses our mark of 20%. Between cases that share an adatom or a substrate and differ by over 0.1 eV, it has the right order in 169 of 186 pairs, with a mean error of 47% of the mean difference. The measurements have errors too, and those of different laboratories sometimes differ severalfold. On the 67 that all three have, the median errors are 25% in r²SCAN+rVV10, 26% in PBEsol and 19% in RPBE.", "Against 26 measured adsorption energies of metal atoms, nearly all on metals, r²SCAN+rVV10's median error is 26% (0.53 eV; always guessing the measured median gives 15%), and it binds too strongly in 21. That misses our mark of 10%.", "A harder search from other starts, begun on another potential, was made for 24 random cases of this sort. It changed none of 31 barriers by over 0.03 eV, and 2 more had a value in only one of the searches. Rearranged structures are only met by chance, and it met one over 0.1 eV below the usual search's lowest in 1 of those cases. In one its lowest site was 1.6 eV (20%) higher.", "In 15 random cases on flat metals, two more layers with a finer k-mesh and more vacuum changed barriers by a mean of 0.01 eV (2% of their mean size) and at most 0.03 eV, and adsorption energies by a mean of 0.04 eV (1% or less of their mean size) and at most 0.14 eV. In 1 case the larger cell gave no barrier. In one more the two cells' lowest sites were unlike structures, 2.8 eV apart.", "In 11 random cases on flat metals, a wider cell changed barriers by a mean of 0.01 eV (3% of their mean size) and at most 0.07 eV, and adsorption energies by a mean of 0.04 eV (1% of their mean size) and at most 0.11 eV. In one more the two cells' lowest sites were unlike structures, 1.1 eV apart."], "meanings": "An adsorption energy is from the clean slab and the free atom, and is negative where the atom binds. A barrier for hopping is the highest saddle on the lowest route that was found from the adatom's lowest site to a copy of it, less that site's energy. A structure counts as rearranged, and not as a site, if an atom of the slab has left its place, or if the adatom lies over 2 Å below where it would touch the slab from above (by covalent radii).", "energies_eV": {"barrier for hopping, in the easiest direction": {"r²SCAN+rVV10": 0.601, "PBEsol": 0.636, "RPBE": 0.587}, "adsorption energy": {"r²SCAN+rVV10": -6.258, "PBEsol": -7.203, "RPBE": -5.862}}, "agreement_between_methods": ["The barrier for hopping spans 0.049 eV among these 3 methods, or 8% of their mean size.", "The adsorption energy spans 1.341 eV among these 3 methods, or 21% of their mean size.", "They agree on the sign of each energy that more than one of them gives."], "rates_per_second": {"about": "At 25, 100, 250 and 400 °C, for crossing one copy of that saddle from the site that its barrier counts from, by transition-state theory with no tunnelling or recrossing. Every method takes r²SCAN+rVV10's prefactors, which treat the adatom alone, on a held slab, as a quantum harmonic oscillator. The prefactors haven't been checked against measurements, and an error of 0.1 eV in a barrier changes a rate 49-fold at 25 °C and 5.6-fold at 400 °C.", "hopping, in the easiest direction": {"prefactor": "1.9e12, 1.9e12, 1.9e12, 1.9e12 (from vibrations of 1.8, 3.8 and 6.7 THz at the site, and 3.6 and 6.7 THz across the saddle)", "r²SCAN+rVV10": "1.3e2, 1.4e4, 3.0e6, 5.9e7", "PBEsol": "3.3e1, 4.8e3, 1.4e6, 3.2e7", "RPBE": "2.2e2, 2.2e4, 4.1e6, 7.5e7", "fastest_over_slowest": "6.7, 4.6, 3, 2.3"}}, "routes_in_r²SCAN+rVV10": {"barrier for hopping, in the easiest direction": "Routes of this height span the whole plane. On the corrected potential one of them has 1 move, of 2.7 Å, and advances by (-2.7, 0.0) Å."}, "sites_and_saddles_in_r²SCAN+rVV10": {"lowest site": {"place": "a long bridge (the lattice's own site)", "nearest_neighbours_A": "2 Nb at 2.41, 2 Nb at 2.82", "height_over_the_clean_slab's_outermost_atom_A": 1.81, "most_displaced_atom_of_the_slab": "Nb, by 0.08 Å", "adatom's_Bader_charge_e": -0.92, "adatom's_Hirshfeld_moment_muB": 0.0, "change_in_the_work_function_eV": -0.19, "atoms_around_the_adatom_A": "Ru 0.00 0.00 0.00; Nb -0.91 -1.29 -1.81; Nb 0.91 1.29 -1.81; Nb -1.81 1.28 -1.74; Nb 1.81 -1.28 -1.74; W 0.00 0.00 -4.09"}, "saddle of the hop": {"energy_over_the_lowest_site_eV": 0.601, "place": "a short bridge", "nearest_neighbours_A": "2 Nb at 2.36", "height_over_the_clean_slab's_outermost_atom_A": 1.85, "most_displaced_atom_of_the_slab": "Nb, by 0.11 Å", "adatom's_Bader_charge_e": -0.88, "adatom's_Hirshfeld_moment_muB": 0.0, "change_in_the_work_function_eV": -0.17, "adatom's_rough_share_of_the_motion_along_the_path": 0.96, "atoms_around_the_adatom_A": "Ru 0.00 0.00 0.00; Nb -0.50 1.36 -1.87; Nb 0.50 -1.36 -1.87; Nb -2.22 -1.24 -1.77; Nb 2.22 1.24 -1.77; Nb 3.24 -1.33 -1.82; Nb -3.24 1.33 -1.82"}}, "clean_surface": {"work_function_eV": {"r²SCAN+rVV10": 4.7, "PBEsol": 4.6, "RPBE": 4.36}, "top_layer's_d_band_centre_from_the_Fermi_level_eV": {"r²SCAN+rVV10": {"Nb": 0.77}}}, "free_atom": {"moment_muB": {"r²SCAN+rVV10": 4.0, "PBEsol": 4.0, "RPBE": 4.0}}, "run_times": ["r²SCAN+rVV10 relaxation of a bulk metal in the DFT code (1 atoms): 9 s on 8 vCPUs (AMD EPYC).", "r²SCAN+rVV10 relaxation of a clean slab (64 atoms): 534 s on 16 vCPUs (AMD EPYC).", "search for sites and paths on the learned potential PET-MAD-S v1.6.0 (65 atoms): 230 s on 8 vCPUs (AMD EPYC).", "r²SCAN+rVV10 single points that steer the search in the DFT code, 3 runs (65 atoms): 62 to 221 s each on 16 vCPUs (AMD EPYC, Intel Xeon).", "search for sites and paths on the learned potential PET-OMAD-S v1.0.0, corrected to the DFT points so far, 2 runs (65 atoms): 89 to 122 s each on 8 vCPUs (AMD EPYC, Intel Xeon).", "r²SCAN+rVV10 points that settle a minimum, and its search for lower states, in the DFT code (65 atoms): 1,124 s on 16 vCPUs (Intel Xeon).", "r²SCAN+rVV10 points that settle a saddle, and its search for lower states, in the DFT code (65 atoms): 523 s on 16 vCPUs (AMD EPYC).", "r²SCAN+rVV10 single point of a clean slab, with the search for lower states, in the DFT code (64 atoms): 1,293 s on 16 vCPUs (Intel Xeon).", "r²SCAN+rVV10 states of a free atom in the DFT code (1 atoms): 40 s on 8 vCPUs (AMD EPYC).", "r²SCAN+rVV10 single points for the adatom's vibrations in the DFT code, 2 runs (65 atoms): 186 to 282 s each on 16 vCPUs (AMD EPYC, Intel Xeon).", "PBEsol relaxation of a bulk metal in the DFT code (1 atoms): 8 s on 8 vCPUs (AMD EPYC).", "PBEsol relaxation of a clean slab, 2 runs (64 atoms): 19 to 190 s each on 16 vCPUs (AMD EPYC).", "PBEsol single point of a clean slab, with the search for lower states, in the DFT code (64 atoms): 355 s on 16 vCPUs (Intel Xeon).", "PBEsol states of a free atom in the DFT code (1 atoms): 14 s on 8 vCPUs (AMD EPYC).", "PBEsol points that settle a minimum, and its search for lower states, in the DFT code (65 atoms): 272 s on 16 vCPUs (Intel Xeon).", "PBEsol points that settle a saddle, and its search for lower states, in the DFT code (65 atoms): 390 s on 16 vCPUs (Intel Xeon).", "RPBE relaxation of a bulk metal in the DFT code (1 atoms): 7 s on 8 vCPUs (AMD EPYC).", "RPBE relaxation of a clean slab, 2 runs (64 atoms): 19 to 209 s each on 16 vCPUs (AMD EPYC).", "RPBE single point of a clean slab, with the search for lower states, in the DFT code (64 atoms): 625 s on 16 vCPUs (Intel Xeon).", "RPBE states of a free atom in the DFT code (1 atoms): 16 s on 8 vCPUs (AMD EPYC).", "RPBE points that settle a minimum, and its search for lower states, in the DFT code (65 atoms): 195 s on 16 vCPUs (AMD EPYC).", "RPBE points that settle a saddle, and its search for lower states, in the DFT code (65 atoms): 371 s on 16 vCPUs (Intel Xeon)."]}